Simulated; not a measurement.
{"formula": "Ca3Mn2O7", "space_group": "I4/mmm", "property": "relaxed structure and formation energy", "method": {"name": "r²SCAN+U (U = 1.7 eV on Mn)", "program": "dft", "known_error": "On oxides and halides with a U in our tests, it missed measured formation enthalpies by 0.03 eV per atom and volumes by 1% on average. Its competing phases and elements may have used any of our builds. Put on one zero, their energies agreed within 0.13 meV per atom in nine of ten, but about one magnetic run in fifty ended in another state."}, "notes": ["A learned potential took the relaxation's first steps, and DFT finished it. No distortion of lower symmetry was looked for, except any that an order of spins or orbitals brings, so the crystal may be unstable against one.", "The hull is built from a list of measured and predicted phases of these elements, in the same method. Most of those were relaxed by a learned potential and then loosely by DFT, which in a few left the potential's cell as it was.", "The energies of the metals with a U, and of O₂, F₂ and Cl₂, each have a shift that is fitted to measured formation enthalpies.", "A label such as Ca1 counts that element's sites, in the structure's order.", "The formation energy is relative to fcc Ca, Mn's fitted energy and O₂'s fitted energy.", "A real form can lie above another if it is made at high pressure or temperature. DFT can also misrank two forms, as r²SCAN puts rutile above anatase, and hcp Co above bcc.", "Its gap is called direct or indirect in the zone of the magnetic cell, which is twice as large as the crystal's primitive cell and folds its bands.", "In our tests on oxides, the gap in r²SCAN with a U missed measured ones by 0.5 eV on average, and was about as often too wide as too narrow.", "r²SCAN+U can choose the wrong magnetic order, or give one to a crystal that really has none."], "structure": {"cell": {"a": 3.713, "c": 19.227}, "sites": [["Ca", "2a", 0, 0, 0], ["Ca", "4e", 0, 0, 0.1844], ["Mn", "4e", 0, 0, 0.4007], ["O", "2b", 0, 0, 0.5], ["O", "4e", 0, 0, 0.3028], ["O", "8g", 0, 0.5, 0.098]], "relaxed_in": "r²SCAN+U (U = 1.7 eV on Mn)", "before_relaxation": {"source": "a calculated one from the Materials Project", "space_group": "I4/mmm", "cell": {"a": 3.786, "c": 19.367}, "sites": [["Ca", "2a", 0, 0, 0], ["Ca", "4e", 0, 0, 0.1837], ["Mn", "4e", 0, 0, 0.3999], ["O", "2b", 0, 0, 0.5], ["O", "4e", 0, 0, 0.3019], ["O", "8g", 0, 0.5, 0.0978]]}}, "values": {"formation_energy_eV_per_atom": -2.665, "energy_above_hull_meV_per_atom": 24, "band_gap_eV": 1.23, "gap_is_direct": true, "least_direct_gap_eV": 1.23, "density_g_per_cm3": 4.29, "volume_Å3_per_atom": 11.04, "magnetic_order": "antiferromagnetic", "kind_of_order_is_decided_in_this_method": true, "net_moment_μB_per_formula_unit": 0.0, "dimensions_of_bonding": 3, "is_polar": false, "nearest_neighbours_Å": {"Mn–O": 1.86, "Ca–O": 2.27}, "neighbours": {"Ca1": "12 O (4 at 2.63 and 8 at 2.64 Å) [CaO₁₂ cuboctahedron]", "Ca2": "9 O (1 at 2.27, 4 at 2.49 and 4 at 2.64 Å)", "Mn": "6 O (4 at 1.86, 1 at 1.88 and 1 at 1.91 Å) [MnO₆ octahedron]", "O1": "2 Mn at 1.91 Å (180° apart) and 4 Ca at 2.63 Å", "O2": "1 Mn at 1.88 Å and 5 Ca (1 at 2.27 and 4 at 2.64 Å)", "O3": "2 Mn at 1.86 Å (178° apart) and 4 Ca (2 at 2.49 and 2 at 2.64 Å)"}, "shortest_distances_of_other_pairs_Å": {"Ca–Mn": 3.09, "Ca–Ca": 3.55, "Mn–Mn": 3.71}, "lowest_mixture_of_other_formulas": [{"formula": "Ca2MnO4", "space_group": "I4_1/acd", "share_of_atoms": 0.729, "formation_energy_eV_per_atom": -2.784, "structure_is_from": "the Materials Project"}, {"formula": "Ca2Mn3O8", "space_group": "C2/m", "share_of_atoms": 0.271, "formation_energy_eV_per_atom": -2.432, "structure_is_from": "the Materials Project"}], "energy_above_that_mixture_meV_per_atom": 24}, "measured": ["Measured on Ca3Mn2O7 (Cmc21): band gap 1.29 eV (polycrystal, 295 K, diffuse reflectance).", "Measured on Ca3Mn2O7 (Cmcm): volume 11.21 Å³/atom (diffraction)."], "notes_on_the_results": {"notes": ["Through its 12 O, Ca1 shares faces with 6 Ca and 8 Mn, and corners with 12 Ca. Through its 9 O, Ca2 shares faces with 5 Ca and 4 Mn, edges with 4 Ca, and corners with 8 Ca and 1 Mn. Through its 6 O, Mn shares faces with 8 Ca, and corners with 1 Ca and 5 Mn (Mn–O–Mn 178 to 180°).", "Another structure of this formula, a measured one (COD 2012432) in space group Cmc2_1, lies 18 meV per atom below the crystal. That structure has a formation energy of −2.683 eV per atom and 11.1 Å³ per atom, and is listed with 24 atoms in its primitive cell. On its own mesh of k-points, that structure's gap is 1.6 eV in r²SCAN+U (a full calculation may find another magnetic order, and a gap that differs by about 1 eV).", "The relaxed crystal is itself among the listed phases, one from the Materials Project, and the Materials Project or the COD lists a sample in its space group.", "Occupations of the d shells' natural orbitals, out of 1 for each spin, with U = 1.7 eV on Mn: Mn, majority 0.99 × 3, 0.47, 0.43 and minority 0.33, 0.31, 0.17, 0.16 × 2."]}, "run_times": {"relaxation_and_ground_state": ["r²SCAN+U single point, 18 runs (spin-polarised): from 10 s (12 atoms, 128 k-points, light settings) to 20 s (12 atoms, 392 k-points) on 4 vCPUs (AMD EPYC), summing to 4.3 min.", "r²SCAN+U single point, 6 runs (24 atoms, spin-polarised): from 5 s (100 k-points, light settings) to 16 s (189 k-points) on 16 vCPUs (AMD EPYC), summing to 56 s.", "r²SCAN+U search for the lowest filling of the orbitals (12 atoms, 25 k-points, spin-polarised, light settings): 30 s on 4 vCPUs (AMD EPYC).", "r²SCAN+U relaxation, 2 runs (spin-polarised): 11 s (12 atoms, 288 k-points, 6 steps) and 11 s (24 atoms, 36 k-points, 5 steps) on 16 vCPUs (AMD EPYC).", "r²SCAN+U single point (12 atoms, 128 k-points, light settings): 8 s on 4 vCPUs (AMD EPYC).", "r²SCAN+U single point with band energies, 3 runs (24 atoms, 189 k-points, spin-polarised): from 18 s (bands at 23 k-points) to 30 s (bands at 73 k-points) on 16 vCPUs (AMD EPYC), summing to 70 s.", "Together these used 59 vCPU-minutes."]}}